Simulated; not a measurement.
{"material": "amorphous Hf₄₉Ti₂₉Al₂₂ oxide", "nominal_atomic_percent": {"Al": 7.61, "Hf": 16.96, "O": 65.4, "Ti": 10.03}, "how_its_cells_were_made": "The learned potential PET-MAD-S 1.6 cooled 6 melts of about 100 atoms (starting temperature 4100 to 4500 K) at 90 to 98 K/ps, with its pressure corrected to DFT's, to 45% of their starting temperature, and then to 300 K in a few ps. VASP, in r²SCAN+rVV10 without spin, then relaxed each glass's atoms and volume at 0 K. Springs kept the hot anions from pairing. So fast a quench leaves more disorder than a real glass has, and the composition may really crystallise or unmix.", "cell": "Number 6 of 6. One cell's values scatter about the glass's.", "atoms_in_the_cell": {"Al": 8, "Hf": 17, "O": 66, "Ti": 10}, "structure": {"method": "A learned potential's quench, last relaxed in r²SCAN+rVV10 by our DFT code.", "cubic_cell_side_angstrom": 10.547, "positions_angstrom": {"Al": [[5.13, 5.85, 5.32], [1.37, 8.62, 1.41], [2.29, 7.35, 4.06], [7.96, 5.24, 4.62], [7.91, 1.88, 4.17], [1.24, 4.59, 7.9], [8.68, 0.31, 9.49], [3.8, 3.59, 7.72]], "Hf": [[4.04, 9.7, 9.34], [2.64, 4.18, 4.7], [10.39, 6.92, 6.2], [0.35, 1.79, 8.05], [2.94, 1.01, 6.26], [9.49, 7.34, 9.45], [8.94, 10.47, 2.21], [4.09, 8.4, 6.35], [6.88, 8.53, 8.07], [4.6, 8.97, 3.29], [9.26, 3.7, 10.41], [5.62, 7.19, 0.31], [7.35, 5.42, 7.72], [3.21, 3.97, 0.25], [2.24, 6.93, 9.33], [8.86, 6.75, 2.49], [5.93, 4.07, 2.17]], "O": [[2.85, 4.96, 8.7], [8.76, 5.23, 9.27], [4.76, 0.21, 2.5], [4.7, 2.26, 6.84], [9.6, 1.52, 3.35], [2.02, 1.14, 2.38], [8.47, 7.17, 7.63], [4.72, 4.61, 3.9], [0.44, 3.63, 9.15], [5.72, 7.9, 2.14], [3.61, 2.39, 4.66], [4.37, 2.82, 1.52], [8.41, 7.07, 0.58], [8.92, 5.25, 6.32], [7.89, 9.39, 6.44], [2.62, 8.46, 2.74], [9.9, 4.85, 1.49], [10.48, 2.18, 1.0], [8.1, 0.47, 0.6], [8.45, 8.64, 2.8], [0.81, 7.96, 10.3], [9.65, 2.83, 6.77], [7.7, 0.14, 3.89], [6.51, 4.7, 5.66], [9.02, 2.13, 9.23], [0.24, 9.97, 1.56], [6.43, 6.59, 9.07], [3.4, 9.92, 5.22], [0.54, 6.25, 8.25], [0.9, 0.62, 6.36], [4.05, 7.16, 4.59], [2.4, 2.09, 10.48], [0.4, 7.25, 2.22], [0.0, 8.6, 7.54], [6.96, 3.45, 8.22], [3.97, 4.67, 6.24], [7.08, 1.96, 5.81], [0.94, 3.07, 4.46], [2.02, 5.66, 0.48], [5.79, 9.02, 4.86], [7.42, 5.22, 2.78], [9.18, 0.56, 7.57], [1.89, 3.74, 2.11], [8.48, 9.1, 9.26], [3.73, 7.74, 10.45], [5.88, 8.95, 9.87], [5.2, 9.55, 7.53], [0.17, 0.35, 9.5], [1.07, 4.97, 6.13], [4.85, 5.27, 0.85], [7.08, 3.24, 0.49], [6.94, 0.93, 8.7], [6.33, 2.57, 3.54], [9.86, 5.73, 4.18], [2.11, 2.92, 7.28], [5.63, 6.95, 6.68], [2.09, 5.72, 3.55], [2.64, 10.04, 0.46], [3.04, 8.21, 8.05], [4.59, 3.33, 9.31], [9.77, 8.59, 5.07], [1.68, 7.57, 5.64], [4.88, 0.86, 10.34], [7.58, 6.99, 4.52], [8.61, 3.54, 4.38], [3.0, 0.41, 8.12]], "Ti": [[10.08, 3.95, 5.36], [9.98, 9.81, 6.44], [5.38, 3.0, 5.2], [7.86, 2.02, 7.44], [1.01, 5.45, 1.98], [3.77, 1.08, 1.36], [1.15, 0.78, 0.4], [7.62, 8.88, 4.67], [6.07, 2.24, 9.77], [0.72, 2.3, 2.7]]}}, "density": {"method": "The volume that VASP's r²SCAN+rVV10 gave after the learned potential's quench.", "known_error": "It was 4% from the measured density (root mean square) in 45 oxide glasses and dense films.", "g_per_cm3": 6.77}, "thermal_conductivity": {"method": "Calculated by the harmonic theory of Allen and Feldman, in r²SCAN+rVV10 without spin, by our plane-wave PAW DFT code. That relaxed the cell's atoms again at its volume, to 0.003 eV/Å, and found its force constants by perturbation theory, at 500 eV and Γ. They were interpolated to 4×4×4 wavevectors, with the long-ranged forces of the Born charges. A mode's diffusivity sums its couplings to the others by the heat flux, and we gave that sum's delta function a Gaussian's standard deviation of 1.2 meV, which is four spacings of the lower half of the modes. The modes have Bose–Einstein statistics, and the structure is frozen at every temperature. Anharmonicity, the long free paths of sound waves, any electrons' heat and a film's interfaces are left out.", "known_error": "It usually reads low, and it failed its check on films. For about 55 bulk oxide glasses at room temperature, it gave a median 0.8 of the measured value, and 0.65 to 1.1 for eight in ten. About a quarter of those were measured as diffusivities, which we multiplied by our own heat capacities. For 19 oxide and nitride films the median was 0.8 too, but that range was 0.5 to 1.6, and it predicted the changes between one laboratory's films no better than assuming none. In–Zn and In–Ga–Zn oxides read 0.45 to 0.75, and no oxide of Hf or Zr could be checked. Other temperatures are nearly unchecked, and the cold values can be much lower still, as Si₃N₄'s was at 100 K.", "cautions": ["Some of these results are doubtful; see the notes after them."], "at_300_k_w_per_m_k": 0.875, "along_x_y_and_z_at_300_k_w_per_m_k": [0.887, 0.888, 0.849], "by_temperature_w_per_m_k": {"100 K": 0.368, "150 K": 0.545, "200 K": 0.687, "250 K": 0.795, "300 K": 0.875, "400 K": 0.978, "500 K": 1.04, "600 K": 1.07}, "notes_on_the_results": {"cautions": ["In this cell, some interpolated modes away from Γ are imaginary, and are left out."]}}, "dielectric_response": {"method": "Perturbation theory in r²SCAN+rVV10 by our DFT code, on a shifted 2×2×2 mesh, with the ions' part from the harmonic modes at Γ. One soft mode can dominate that part in a cell.", "known_error": "These weren't themselves checked against measurements. In 356 oxide cells both constants were a median 2% above those of a method in VASP, whose static constant erred by about 25% against measured oxides. That one was 1.6 to 1.8 times too high for five of nine films with much La or Zr, and only 0.4 to 0.6 of the four highest measured constants, those of Nb₂O₅, SrTa₂O₆, LaLuO₃ and a bismuth borate.", "electronic_dielectric_constant": 4.39, "static_dielectric_constant": 20.7, "mean_born_charges_e": {"Al": 3.12, "Hf": 5.05, "O": -2.39, "Ti": 4.71}}, "run_times": ["r²SCAN+rVV10 relaxation, perturbation theory with a field and Allen–Feldman sums in our DFT code (101 atoms): 667 s on 16 vCPUs (AMD EPYC)."]}